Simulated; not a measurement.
{"formula": "AgBiTeO6", "space_group": "P-31c", "property": "optical response and colour of a metal", "method": {"name": "r²SCAN", "program": "dft", "known_error": "In our tests on 21 metals, its reflectance near 633 nm missed the measured one by 4 percentage points in the median, but by 19 to 28 in copper, TiN and AuAl₂, and in an earlier test by 38 in VN."}, "notes": ["The spectrum is that of independent particles, without local fields or spin–orbit coupling. The free electrons' damping isn't calculated, but taken as 0.1 eV. The transitions between bands are smeared by 0.1 eV, and their lifetimes, which would smooth peaks and dips, are left out.", "A reflectance is a flat surface's at normal incidence, and the colour is that of its mirror reflection in daylight. They and ε are means over polarisations. The film is free-standing and has that mean ε, and the sunlight is AM1.5G. The sphere is far smaller than the wavelength, and a value for a range is a mean over photon energy. The dip is the lowest clear local minimum from 390 to 750 nm, and its place is only rough.", "The remaining notes are on the crystal's structure and ground state.", "r²SCAN puts Cu's and Ag's filled d levels too high, so such a compound's gap is typically 0.8 to 1.5 eV too narrow, and can close."], "caution": "Some of these results are doubtful; see the notes after them.", "values": {"unscreened_plasma_energy_of_free_electrons_eV": null, "polarisation_of_plasmon_and_onset": "none, as they are those of the mean ε", "lowest_plasmon_eV": null, "interband_onset_eV": 0.4, "reflectance_percent": {"450 nm": 15, "550 nm": 12, "633 nm": 10, "650 nm": 11}, "permittivity_at_633_nm": {"ε1": 3.1, "ε2": 1.5}, "dip_in_reflectance": {"wavelength_nm": 610, "reflectance_percent": 10}, "interband_ε2": {"0.5 eV": 2.4, "0.75 eV": 4.4, "1 eV": 3.3, "1.25 eV": 4.0, "1.5 eV": 3.8, "2 eV": 1.3, "3 eV": 1.3, "5 eV": 0.57}, "colour_CIELAB": {"L*": 41, "a*": -4, "b*": -7, "C*": 8}, "sunlight_absorbed_by_an_opaque_piece_percent": 83, "daylight_through_a_10_nm_film_percent": 87, "width_of_hyperbolic_range_eV": 0.0, "absorption_of_a_small_sphere_in_water_um2_per_um3": {"400 to 700 nm": 6.1, "700 to 1350 nm": 7.7}, "mean_interband_ε2_from_800_to_2500_nm": 3.9}, "structure": {"cell": {"a": 5.424, "c": 10.039}, "sites": [["Ag", "2b", 0, 0, 0], ["Bi", "2c", "1/3", "2/3", 0.25], ["Te", "2d", "2/3", "1/3", 0.25], ["O", "12i", 0.0247, 0.3841, 0.6398]], "relaxed_in": "r²SCAN", "starting_structure": "a calculated one from the Alexandria database"}, "ground_state": {"method": "r²SCAN", "program": "dft", "energy_above_hull_meV_per_atom": 99, "magnetic_order": "none"}, "notes_on_the_results": {"notes": ["In this method it is a semimetal, whose few free carriers depend on how the Fermi level is smeared. Their plasma energy comes out about 0.9 eV (0.9 across c and 0.8 along c), which is too rough to count as a value, and the plasmon gets none either.", "Up to 8 eV, the mean ε₂ of the transitions between bands has 5 peaks, of which the lowest in energy and the most prominent are 4.6 at 0.7 eV, 4.9 at 1.4 eV, 3.3 at 3.4 eV and 4.6 at 6.4 eV. It first reaches 1 at 0.40 eV.", "At 633 nm, depending on the polarisation, it reflects 12% across c and 6% along c, a contrast of 6 points.", "Between 0.5 and 5 eV, a small sphere of it in water absorbs with its most prominent peak at 3.51 eV, where its cross-section for each volume is 19 μm² per μm³ and ε is 2.2 + 2.6i for the polarisation that absorbs most. The sphere's plasmon needs ε₁ near −3.5 and a small ε₂."]}, "run_times": {"this_property": ["r²SCAN single point with independent-particle optics (18 atoms, 320 k-points, 166 bands, k·p interpolation between the k-points): 39 s on 16 vCPUs (AMD EPYC)."]}}